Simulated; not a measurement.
{"title": "On α-AlF₃(01-12) at its fivefold site, one Al atom takes 1 NH₂ in exchange for the surface's halide", "sort": "ligand exchange", "process": "A model of a step in thermal atomic layer etching. Materials and reagents are varied systematically, so this pair needn't be a known or workable etch.", "surface": "α-AlF₃(01-12) at its fivefold site. The reacting atom is one of the top Al atoms, chosen for its low coordination. It starts with 5 F as neighbours, of which no F is terminal.", "notation": "Each energy is that of its equation's right side less the left, so it's negative where energy is released. What isn't in square brackets is a gas.", "series": [{"series": "On fluorides and fluorinated surfaces, a metal atom takes 1 NH₂ in exchange for the surface's halide", "what_changes": "the surface", "here": "α-AlF₃(01-12) at its fivefold site"}, {"series": "On surfaces of AlF₃, a metal atom takes 1 NH₂ in exchange for the surface's halide", "what_changes": "the face or the site", "here": "α-AlF₃(01-12) at its fivefold site"}, {"series": "On α-AlF₃(01-12) at its fivefold site, one Al atom takes 1 of an anionic ligand in exchange for the surface's halide", "what_changes": "the ligand", "here": "NH₂"}, {"series": "On α-AlF₃(01-12) at its fivefold site, one Al atom takes one NH₂ after another", "what_changes": "their number", "here": 1}], "method": {"slab": "The slab was cut from the crystal, at r²SCAN+rVV10's lattice, as a stoichiometric and nonpolar one whose ending the learned potential PET-MAD chose. Both its sides were relaxed in r²SCAN+rVV10 before its lowest atoms were held. For this record DFT relaxed all but the 56 held atoms of the slab's 192 (Al₄₈F₁₄₄), in a periodic cell of 13.87 by 13.87 Å at 88° (1.92 nm²) that is 30 Å high.", "dft": "Plane-wave PAW DFT in our DFT code, with a cutoff of 570 eV (around which the plane waves fade out), the Γ point alone, Gaussian smearing of 0.02 eV and a dipole correction. Each gas is one molecule in a box, at the same cutoff. Structures were converged on r²SCAN+rVV10's own forces, to 0.03 eV/Å unless a doubt says otherwise, by our optimiser, in which a learned potential only chooses the next point. Each energy is then a single point with a search for lower electronic states, magnetic ones included. The values in HSE06-D3(BJ), rev-vdW-DF2, RPBE and ωB97M-V are such single points on r²SCAN+rVV10's structures, and not those methods' own minima or saddles. RPBE has no dispersion term, so can put a state that dispersion binds, as it does a large adsorbed molecule, far too high.", "search": "Each changed surface was searched with the potential PET-MAD-S 1.6, learned from r²SCAN without spin, with D3(BJ) added, in 144 to 576 relaxations from random starts, short hot dynamics, ligands placed anew and hops of anions. Only forms in which every ligand is whole and bonded to the reacting atom, and no other metal atom has moved by over 1.6 Å, were counted. Those counts include a deeper search, from new starts and with more moves of anions, for the surface without its Al atom and 3 F. The vacancy was also searched without the limit on moves. More starts were then made from these states' forms and their relatives' (with other ligands, or more or fewer, on this slab or a like one), and most were first relaxed and ranked with a second learned potential. Such a start led DFT to the given form of [the surface without its Al atom and 3 F, with its other metal atoms free to change sites]. This record's counts and times leave out that ranking, and the starts that weren't kept. Molecules' shapes and spins were searched with the learned potential OrbMol-v2. DFT relaxed the lowest one or few of each, and its own lowest is given. A lower form may exist.", "crystal": "The bulk crystal is AlF₃ in the space group R-3c, relaxed in r²SCAN+rVV10, with a 5×5×5 mesh of k-points."}, "known_errors": ["This sort missed our check against the temperatures at which chlorosilanes and TiCl₄ begin to etch fluoride powders, which tests only an order. Over 17 cases, the energy of an atom's whole removal from one flat face in r²SCAN+rVV10 put 28 of 38 like pairs (74%) in the measured order, where the mark was 75% and chance gives 50%. Those cases rest on seven slabs, and no other ligand or sort of surface was tested.", "A search with twice the effort and another seed led DFT to a form of one of the changed surfaces over 0.1 eV lower in 11 of 46 repeated cases (by up to 1.33 eV). Those repeats were made without any deeper search. On halides, slabs with 1.5 to 2.1 times the atoms changed 12 cases' energies by 0.076 eV on average (2.1% of their mean size), and by at most 0.22. VASP, on the same structures and where it found the same total moments, changed 26 cases' energies by 0.035 eV on average (1.3% of their mean size), and by at most 0.18. A finer k-mesh changed 24 cases' energies by 0.007 eV on average (0.2% of their mean size), and by at most 0.08.", "With two or more ligands on the atom, one search alone can miss a far lower form. ", "Molecules and crystals passed our check of the changes between like cases, against measured or tabulated enthalpies, which include the vibrations that these energies lack. r²SCAN+rVV10's mean errors, with their shares of the enthalpies' mean size, were 0.17 eV (5%) for 19 sublimations of halides, 0.10 eV (9%) for 13 gaseous dimers and adducts, 0.31 eV (33%) for 9 gas reactions that each exchange two to four F for Cl (half of it from InF₃ alone) and 0.33 eV (35%) for 4 reactions that form gaseous acetylacetonates. In the first two groups its values mostly lie above the enthalpies. On r²SCAN+rVV10's structures the four shares were 4, 8, 50 and 52% in HSE06-D3(BJ); 11, 10, 39 and 46% in rev-vdW-DF2; 43, 42, 41 and 53% in RPBE; 4, 5, 35 and 24% in ωB97M-V.", "Energies are electronic ones, extrapolated to no smearing, with no zero-point, thermal or entropy terms and no spin–orbit coupling. They hold for this slab and coverage, and the slab's size wasn't varied for this case.", "These are differences between minima. No barrier was calculated, nor any decomposition of the ligands, and each gas is the one written molecule, though some would condense or form larger ones."], "values": [{"quantity": "energy to take up the last ligand from its acid", "definition": "[the starting surface] + NH₃ → [the surface with 1 NH₂ on its Al atom and 1 F fewer] + HF", "eV": {"r²SCAN+rVV10": 0.5, "HSE06-D3(BJ)": 0.38, "rev-vdW-DF2": 0.42, "RPBE": 0.59, "ωB97M-V": 0.44}, "agreement": "The 4 methods with dispersion agree on the sign, and span 0.12 eV, or 24% of r²SCAN+rVV10's value. RPBE, without dispersion, has the same sign as r²SCAN+rVV10."}, {"quantity": "energy for the atom to leave with its ligands", "definition": "[the surface with 1 NH₂ on its Al atom and 1 F fewer] → [the surface without its Al atom and 3 F] + AlF₂(NH₂)", "eV": {"r²SCAN+rVV10": 6.06, "HSE06-D3(BJ)": 5.65, "rev-vdW-DF2": 5.17, "RPBE": 3.49, "ωB97M-V": 5.84}, "agreement": "The 4 methods with dispersion agree on the sign, and span 0.89 eV, or 15% of r²SCAN+rVV10's value. RPBE, without dispersion, has the same sign as r²SCAN+rVV10."}, {"quantity": "energy for the atom to leave as its plain halide", "definition": "[the starting surface] → [the surface without its Al atom and 3 F] + AlF₃", "eV": {"r²SCAN+rVV10": 5.7, "HSE06-D3(BJ)": 5.23, "rev-vdW-DF2": 4.76, "RPBE": 3.24, "ωB97M-V": 5.46}, "agreement": "The 4 methods with dispersion agree on the sign, and span 0.94 eV, or 16% of r²SCAN+rVV10's value. RPBE, without dispersion, has the same sign as r²SCAN+rVV10."}, {"quantity": "energy of the whole removal from this site", "definition": "[the starting surface] + NH₃ → [the surface without its Al atom and 3 F] + AlF₂(NH₂) + HF", "eV": {"r²SCAN+rVV10": 6.56, "HSE06-D3(BJ)": 6.03, "rev-vdW-DF2": 5.58, "RPBE": 4.08, "ωB97M-V": 6.28}, "agreement": "The 4 methods with dispersion agree on the sign, and span 0.98 eV, or 15% of r²SCAN+rVV10's value. RPBE, without dispersion, has the same sign as r²SCAN+rVV10."}, {"quantity": "energy of the vacancy's healing", "definition": "[the surface without its Al atom and 3 F] → [the surface without its Al atom and 3 F, with its other metal atoms free to change sites]", "eV": {"r²SCAN+rVV10": -0.71, "HSE06-D3(BJ)": -0.54, "rev-vdW-DF2": -0.72, "RPBE": -0.78, "ωB97M-V": -0.74}, "agreement": "The 4 methods with dispersion agree on the sign, and span 0.20 eV, or 28% of r²SCAN+rVV10's value. RPBE, without dispersion, has the same sign as r²SCAN+rVV10."}, {"quantity": "energy of the whole removal from the bulk crystal", "definition": "[one Al atom's share of the bulk crystal] + NH₃ → AlF₂(NH₂) + HF", "eV": {"r²SCAN+rVV10": 4.29, "HSE06-D3(BJ)": 3.93, "rev-vdW-DF2": 3.66, "RPBE": 2.66, "ωB97M-V": 4.07}, "agreement": "The 4 methods with dispersion agree on the sign, and span 0.63 eV, or 15% of r²SCAN+rVV10's value. RPBE, without dispersion, has the same sign as r²SCAN+rVV10."}], "notes": ["The energies of leaving and removal are to the vacancy at the atom's own site. Adding the energy of healing gives them once its neighbours have moved."], "states": {"about": "All of these are r²SCAN+rVV10's, unless a key names another method. An atom's number is its place in the cell, and a bonded neighbour is any atom within about 1.3 times the sum of the covalent radii. A slab's gap and edges are those of the whole thin slab at its k-points, surface states and underside included, so they aren't the material's own. Where a molecule has no bound empty level, its LUMO is a state of its box. The dipole is the whole cell's, and is positive where its positive end is on top. Numbers differ from state to state. Positions are those of the reacting atom, its ligands and their bonded neighbours, or of the atoms around a vacancy, with the vacuum along +z.", "each": [{"state": "the starting surface", "formula": "Al₄₈F₁₄₄", "bonded_neighbours_Å": {"Al16": "F102 1.73, F103 1.75, F101 1.76, F100 1.76, F104 1.76"}, "bonds_that_tie_it_to_the_surface_Å": {"Al16": [1.73, 1.75, 1.76, 1.76, 1.76]}, "bader_charges_e": {"Al16": 2.66}, "gap_eV": {"r²SCAN+rVV10": 6.76, "HSE06-D3(BJ)": 8.2}, "band_edges_from_the_vacuum_eV": {"r²SCAN+rVV10": {"highest_filled": -10.18, "lowest_empty": -3.42}, "HSE06-D3(BJ)": {"highest_filled": -11.37, "lowest_empty": -3.17}}, "dipole_e_Å": 0.0, "positions_Å": "Al16 10.92 3.88 14.53; F100 12.66 4.09 14.42; F101 10.80 5.52 15.13; F102 10.51 4.20 12.88; F103 9.29 3.56 15.10; F104 11.20 2.14 14.41"}, {"state": "the surface with 1 NH₂ on its Al atom and 1 F fewer", "formula": "Al₄₈NH₂F₁₄₃", "other_starts_relaxed_by_dft_lie_higher_by_eV": [0.32, 0.42, 0.48], "bonded_neighbours_Å": {"Al16": "F101 1.74, F99 1.76, F100 1.79, F103 1.80, N192 1.88"}, "bonds_that_tie_it_to_the_surface_Å": {"Al16": [1.74, 1.76, 1.79, 1.8]}, "ligands'_bonds_to_metal_atoms_Å": ["NH₂: N192–Al16 1.88, N192–Al36 1.98"], "rise_from_its_starting_place_Å": 0.04, "bader_charges_e": {"Al16": 2.62, "N192": -1.62, "sum over the ligands": -0.77}, "gap_eV": {"r²SCAN+rVV10": 6.55, "HSE06-D3(BJ)": 7.83}, "band_edges_from_the_vacuum_eV": {"r²SCAN+rVV10": {"highest_filled": -9.74, "lowest_empty": -3.19}, "HSE06-D3(BJ)": {"highest_filled": -10.78, "lowest_empty": -2.94}}, "dipole_e_Å": 0.25, "positions_Å": "Al16 10.91 3.87 14.57; Al36 7.50 3.84 14.98; F99 12.66 4.06 14.50; F100 10.82 5.59 15.04; F101 10.50 4.19 12.90; F103 11.19 2.11 14.27; N192 9.36 3.54 15.58; H193 9.41 2.62 16.01; H194 9.35 4.17 16.38"}, {"state": "NH₃", "formula": "NH₃", "bonded_neighbours_Å": {"H1": "N2 1.01"}, "bader_charges_e": {"H1": 0.35, "N2": -1.05}}, {"state": "HF", "formula": "HF", "bonded_neighbours_Å": {"H1": "F2 0.92"}, "bader_charges_e": {"H1": 0.72, "F2": -0.72}}, {"state": "the surface without its Al atom and 3 F", "formula": "Al₄₇F₁₄₁", "other_starts_relaxed_by_dft_lie_higher_by_eV": [0.11, 0.18, 0.31], "bonded_neighbours_Å": {"F100": "Al14 1.70", "F101": "Al17 1.64", "Al35": "F176 1.64, F146 1.74, F91 1.78, F103 1.85, F141 1.87", "Al15": "F174 1.64, F98 1.77, F97 1.80, F99 1.82, F137 1.84", "Al17": "F101 1.64, F60 1.76, F114 1.81, F64 1.83, F102 1.83", "Al44": "F179 1.64, F171 1.72, F166 1.77, F167 1.85, F172 1.88", "F99": "Al43 1.78, Al15 1.82", "Al43": "F170 1.73, F168 1.75, F172 1.76, F169 1.77, F99 1.78"}, "gap_eV": {"r²SCAN+rVV10": 6.02, "HSE06-D3(BJ)": 7.42}, "dipole_e_Å": 0.46, "positions_Å": "Al15 11.12 7.30 14.75; Al17 10.87 0.34 14.80; Al35 7.53 3.87 14.70; Al43 14.56 7.33 14.50; Al44 14.53 3.80 14.86; F99 12.89 7.02 15.03; F100 10.51 4.28 12.85; F101 11.01 1.89 15.33"}, {"state": "AlF₂(NH₂)", "formula": "AlNH₂F₂", "bonded_neighbours_Å": {"Al1": "F3 1.64, F2 1.64, N4 1.74"}, "bader_charges_e": {"Al1": 2.56, "F2": -0.88, "F3": -0.88, "N4": -1.59}, "homo_lumo_gap_eV": {"r²SCAN+rVV10": 5.66, "HSE06-D3(BJ)": 6.3}, "positions_Å": "Al1 8.09 7.69 7.57; F2 8.96 7.89 6.19; F3 6.99 6.49 7.65; N4 8.34 8.75 8.93; H5 7.85 8.69 9.81; H6 9.00 9.51 8.96"}, {"state": "AlF₃", "formula": "AlF₃", "bonded_neighbours_Å": {"Al1": "F4 1.63, F3 1.63, F2 1.63"}, "bader_charges_e": {"Al1": 2.6, "F4": -0.87}}, {"state": "the surface without its Al atom and 3 F, with its other metal atoms free to change sites", "formula": "Al₄₇F₁₄₁", "other_starts_relaxed_by_dft_lie_higher_by_eV": [0.34, 0.46, 0.76, 0.89], "bonded_neighbours_Å": {"Al44": "F101 1.77, F100 1.78, F99 1.81, F91 1.90, F102 1.93, F142 1.97", "F102": "Al17 1.89, Al44 1.93", "F99": "Al44 1.81, Al15 1.90", "F100": "Al44 1.78, Al14 1.80", "F101": "Al44 1.77, Al35 1.84", "Al35": "F177 1.63, F175 1.81, F104 1.82, F178 1.83, F101 1.84", "Al16": "F136 1.76, F149 1.78, F105 1.80, F178 1.82, F104 1.82, F103 1.83", "Al33": "F171 1.63, F148 1.77, F147 1.80, F172 1.81, F166 1.89"}, "gap_eV": {"r²SCAN+rVV10": 6.68, "HSE06-D3(BJ)": 8.1}, "dipole_e_Å": 0.27}]}, "run_times": ["r²SCAN+rVV10 relaxation in our DFT code, with the learned potential PET-MAD choosing the steps, 14 runs (188 to 194 atoms): 57 to 392 s each on 16 vCPUs (AMD EPYC, AMD EPYC 9755, Intel Xeon, Intel Xeon 6975P-C).", "r²SCAN+rVV10 single point in our DFT code, with a search for lower electronic states, 14 runs (188 to 194 atoms): 75 to 394 s each on 16 vCPUs (AMD EPYC, AMD EPYC 9755, Intel Xeon, Intel Xeon 6975P-C).", "search for low forms with the learned potential PET-MAD and D3(BJ), 3 runs (188 to 194 atoms): 3,293 to 7,490 s each on 16 vCPUs (AMD EPYC).", "search for low forms with the learned potential PET-MAD and D3(BJ), 3 runs (188 to 192 atoms): 2,976 to 3,801 s each on 32 vCPUs (AMD EPYC).", "rev-vdW-DF2 single point in our DFT code, with a search for lower electronic states, 4 runs (188 to 194 atoms): 57 to 162 s each on 16 vCPUs (AMD EPYC, AMD EPYC 9755).", "RPBE single point in our DFT code, with a search for lower electronic states, 4 runs (188 to 194 atoms): 40 to 131 s each on 16 vCPUs (AMD EPYC, AMD EPYC 9755, Intel Xeon).", "HSE06-D3(BJ) single point in our DFT code, with a search for lower electronic states, 2 runs (188 to 192 atoms): 16 to 24 s each on one H200.", "ωB97M-V single point in our DFT code, with a search for lower electronic states, 2 runs (188 to 192 atoms): 45 to 52 s each on one H200.", "HSE06-D3(BJ) single point in our DFT code, with a search for lower electronic states (194 atoms): 1,262 s on 16 vCPUs (Intel Xeon).", "a run of our DFT code that needed more memory (194 atoms): 1,204 s on 16 vCPUs (Intel Xeon).", "ωB97M-V single point in our DFT code, with a search for lower electronic states, 2 runs (188 to 194 atoms): 46 to 48 s each on one H100.", "search for a molecule's low forms with the learned potential OrbMol-v2, 4 runs (2 to 6 atoms): 16 to 21 s each on 8 vCPUs (AMD EPYC, Intel Xeon).", "r²SCAN+rVV10 relaxation of a molecule in our DFT code, with the learned potential OrbMol-v2 choosing the steps, 4 runs (2 to 6 atoms): 12 to 60 s each on 16 vCPUs (AMD EPYC, Intel Xeon).", "r²SCAN+rVV10 single point of a molecule in our DFT code, with a search for lower electronic states, 4 runs (2 to 6 atoms): 29 to 81 s each on 8 vCPUs (AMD EPYC, Intel Xeon).", "rev-vdW-DF2 single point of a molecule in our DFT code, with a search for lower electronic states, 4 runs (2 to 6 atoms): 18 to 119 s each on 8 vCPUs (AMD EPYC, Intel Xeon).", "RPBE single point of a molecule in our DFT code, with a search for lower electronic states, 4 runs (2 to 6 atoms): 9 to 29 s each on 8 vCPUs (AMD EPYC, Intel Xeon).", "HSE06-D3(BJ) single point of a molecule in our DFT code, with a search for lower electronic states, 4 runs (2 to 6 atoms): 19 to 54 s each on 8 vCPUs (AMD EPYC, Intel Xeon).", "ωB97M-V single point of a molecule in our DFT code, with a search for lower electronic states, 4 runs (2 to 6 atoms): 63 to 191 s each on 8 vCPUs (AMD EPYC, Intel Xeon).", "HSE06-D3(BJ) single point in our DFT code, with a search for lower electronic states (188 atoms): 29 s on one H100.", "r²SCAN+rVV10 single point of the bulk crystal in our DFT code, with a search for lower electronic states (8 atoms): 4 s on 16 vCPUs (AMD EPYC).", "rev-vdW-DF2 single point of the bulk crystal in our DFT code, with a search for lower electronic states (8 atoms): 4 s on 16 vCPUs (AMD EPYC).", "RPBE single point of the bulk crystal in our DFT code, with a search for lower electronic states (8 atoms): 3 s on 16 vCPUs (AMD EPYC).", "HSE06-D3(BJ) single point of the bulk crystal in our DFT code, with a search for lower electronic states (8 atoms): 42 s on 16 vCPUs (AMD EPYC).", "ωB97M-V single point of the bulk crystal in our DFT code, with a search for lower electronic states (8 atoms): 23 s on one H200."]}